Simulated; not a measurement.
{"material": "Ti on BAs(001)", "family": "semiconductors under one contact", "design": {"semiconductor": "BAs", "face": "(001)", "contact": "Ti"}, "name": "Ti on BAs(001)", "semiconductor": "BAs", "semiconductor_face": "(001)", "contact": "Ti", "contact_structure": "hcp", "contact_space_group": "P6_3/mmc", "spin": "none, so any magnetic order is left out", "terminating_element": null, "segregated_element": null, "method": "Periodic cells of alternating semiconductor and contact, each with two interfaces and its own orientation of the contact, which takes the strain. The learned potential PET-MAD chose each cell's endings and arrangement. Our DFT code then relaxed all but the semiconductor's middle in r²SCAN (PAW, 480 eV). A barrier joins r²SCAN's Fermi level to the bulk's HSE06 band edges through the electrostatic potential in that middle, with spin–orbit coupling in the valence edge. It and the interface energy are means of the cell's two interfaces. The interface energy is against the bulk semiconductor and the strained contact, whose strain energy is the learned potential's, at the chemical potentials given, which are in the middle of any range that is left free, and against the pure element for any added atoms. That with no reservoir has each cell at the potentials that favour it least, of those that the two crystals allow. A relaxation has settled once its forces are under 0.12 eV/Å and the next step promises under 0.03 eV, or once they are under 0.35 eV/Å and two steps have gained under 0.03 eV.", "check_against_measurements": {"summary": "The calculated electron barriers were compared with 84 published values, for cleanly laid metals and a few silicides on 16 semiconductors, and their difference between two semiconductors under one contact was 0.42 eV off (root mean square), or 0.38 eV without two partly finished cases. Diamond, SiC, GaN and ZnO were then set aside, as their barriers had been 0.6 to 1.2 eV off in separate checks of changing the contact, and on the other eleven it was 0.30 eV off, against 0.58 eV for predicting none, with barriers that were 0.16 eV too low on average, and nearly 0.4 eV on ZnS, ZnTe and CdTe. The difference between two contacts on one III–V crystal was worse than predicting none, and so was that between two nitrides or other such compounds on Si or Ge. On Ge, counting a later comparison, six of the seven contacts that were calculated under 0.35 eV measure 0.49 to 0.60. The ordered alloys, InAs, GaSb, AlSb, AlP, BP, BAs, BeTe, CdSe, the polar faces of CdS, compound contacts on any of these but Si and Ge, hole barriers, interface energies and the effect of changing the face are unchecked.", "properties": {"electron barrier": {"bar": "missed, with an error in a change of 0.42 eV, against a bar of 0.40 and 1.50 for predicting no change, once two partly finished cases are counted", "least_change_taken_as_resolved": "0.45 eV"}}, "failed": {"a barrier's change between two contacts on one III–V crystal": "an error in a change of 0.22 eV, against a bar of 0.40 and 0.17 for predicting no change", "a barrier's change between two nitrides or other such compounds on Si or Ge": "an error in a change of 0.36 eV, against a bar of 0.40 and 0.26 for predicting no change"}}, "notes": ["arsenic's chemical potential is against its layers as r²SCAN relaxed them, which lie much further apart than in grey arsenic", "every interface is clean and at 0 K; the search lets the outer 3 to 4 Å of each crystal mix, which for a reactive metal can take up most or all of the contact, as that may be only 11 Å thick", "the search is short and can miss the lowest arrangement, and the barriers have no image lowering or band bending", "the k-mesh is shifted to leave out the zone's centre, so states at a band's very edge aren't sampled; a negative barrier means that the Fermi level lies in the band, and its size is rough", "VASP supplied the band edges' small steps from the k-mesh to the true extrema, and the spin–orbit shift"], "caution": "Some of these results are doubtful; see the notes after them.", "electron_barrier_eV": 1.15, "hole_barrier_eV": 0.61, "hse06_band_gap_eV": 1.76, "interface_energy_J_per_m2": -1.09, "interface_energy_with_no_reservoir_J_per_m2": -1.01, "values_are": "means over the cells", "cells_without_a_result": 0, "barrier_standard_error_eV": 0.16, "barrier_standard_error_is": "from the difference between a cell's two interfaces", "chemical_potentials_against_the_elements_eV": {"B": -0.1, "As": -0.1, "Ti": 0.0}, "cells": [{"contact_face": "(10-10)", "contact_strains_percent": [3.1, -2.1], "area_angstrom2": 68.7, "formula": "As60B55Ti51", "electron_barrier_eV": 1.3, "hole_barrier_eV": 0.47, "interface_energy_J_per_m2": -1.04, "rough_electron_barriers_at_the_semiconductors_upper_and_lower_faces_from_the_field_in_its_middle_eV": [1.49, 1.1], "k_mesh": [4, 4, 1], "largest_force_eV_per_angstrom": 0.071, "relaxation_settled": true, "thickest_mixed_layer_angstrom": 2.6, "contact_atoms": 51, "contact_atoms_over_3.6_angstrom_from_the_semiconductors": 21, "structure_from_the_learned_potential": {"lattice_angstrom": [[3.384, 6.769, 0.0], [-6.769, 6.769, 0.0], [-0.567, -3.209, 35.855]], "species": ["Ti", "Ti", "Ti", "Ti", "Ti", "Ti", "Ti", "Ti", "Ti", "Ti", "As", "As", "As", "Ti", "Ti", "Ti", "Ti", "As", "Ti", "As", "As", "B", "B", "B", "B", "B", "B", "B", "As", "As", "As", "As", "As", "As", "B", "B", "B", "B", "B", "B", "As", "As", "As", "As", "As", "As", "B", "B", "B", "B", "B", "B", "As", "As", "As", "As", "As", "As", "B", "B", "B", "B", "B", "B", "As", "As", "As", "As", "As", "As", "B", "B", "B", "B", "B", "B", "As", "As", "As", "As", "As", "As", "B", "B", "B", "B", "B", "B", "As", "As", "As", "As", "As", "As", "B", "B", "B", "B", "B", "B", "As", "As", "As", "As", "As", "As", "B", "B", "B", "B", "B", "B", "As", "As", "As", "As", "As", "As", "B", "B", "B", "B", "Ti", "B", "Ti", "B", "Ti", "As", "Ti", "Ti", "Ti", "Ti", "As", "As", "As", "As", "As", "Ti", "Ti", "Ti", "Ti", "Ti", "Ti", "Ti", "Ti", "Ti", "Ti", "Ti", "Ti", "Ti", "Ti", "Ti", "Ti", "Ti", "Ti", "Ti", "Ti", "Ti", "Ti", "Ti", "Ti", "Ti", "Ti", "Ti", "Ti", "Ti"], "cartesian_positions_angstrom": [[-2.5, 6.124, -15.505], [-3.822, 10.8, -15.193], [0.462, 2.354, -15.028], [-4.488, 4.534, -15.173], [0.02, 7.706, -15.089], [2.932, 6.697, -14.718], [0.292, 5.003, -14.269], [-2.084, 3.09, -13.955], [-1.969, 9.344, -13.687], [-4.514, 7.257, -13.811], [-1.818, 6.851, -13.186], [-4.765, 9.806, -13.044], [1.404, 6.918, -12.815], [-3.362, 5.023, -12.223], [-3.581, 11.934, -11.97], [0.039, 1.615, -11.955], [-0.074, 5.167, -11.542], [-1.761, 3.296, -11.334], [-0.246, 8.254, -11.519], [-1.842, 10.156, -11.276], [-4.9, 6.804, -11.305], [-1.736, 6.513, -11.09], [1.677, 3.623, -11.033], [-6.658, 6.73, -10.227], [-3.142, 6.755, -10.167], [-3.615, 10.206, -10.126], [-0.078, 10.221, -10.072], [0.225, 3.314, -10.153], [-3.378, 8.476, -8.986], [-0.001, 5.054, -8.991], [0.006, 1.639, -8.999], [-0.027, 8.435, -8.968], [-3.408, 11.874, -8.946], [-3.361, 5.123, -8.903], [1.677, 8.466, -7.806], [-5.053, 8.44, -7.785], [-1.701, 8.48, -7.775], [1.668, 5.103, -7.772], [-1.663, 5.052, -7.759], [-5.075, 5.091, -7.754], [-5.069, 10.155, -6.594], [-1.687, 6.773, -6.584], [1.678, 6.783, -6.58], [-1.677, 3.374, -6.579], [-1.695, 10.156, -6.573], [-5.082, 6.775, -6.565], [-6.778, 6.775, -5.378], [0.008, 3.382, -5.386], [-0.004, 6.78, -5.376], [-3.379, 3.382, -5.385], [-3.383, 6.767, -5.381], [-3.385, 10.154, -5.382], [0.002, 1.696, -4.185], [0.002, 5.079, -4.191], [-0.001, 8.467, -4.184], [-3.382, 5.076, -4.189], [-3.384, 8.462, -4.188], [-3.387, 11.847, -4.189], [-5.077, 5.077, -2.992], [-5.077, 8.461, -2.992], [1.692, 5.077, -2.992], [-1.692, 1.692, -2.992], [-1.692, 5.077, -2.992], [-1.692, 8.461, -2.992], [-5.077, 6.769, -1.795], [-5.077, 10.154, -1.795], [1.692, 6.769, -1.795], [-1.692, 3.384, -1.795], [-1.692, 6.769, -1.795], [-1.692, 10.154, -1.795], [-3.384, 3.384, -0.598], [-3.384, 6.769, -0.598], [-3.384, 10.154, -0.598], [-6.769, 6.769, -0.598], [0.0, 3.384, -0.598], [0.0, 6.769, -0.598], [-3.384, 5.077, 0.598], [-3.384, 8.461, 0.598], [-3.384, 11.846, 0.598], [0.0, 1.692, 0.598], [0.0, 5.077, 0.598], [0.0, 8.461, 0.598], [-1.692, 1.692, 1.795], [-1.692, 5.077, 1.795], [-1.692, 8.461, 1.795], [-5.077, 5.077, 1.795], [-5.077, 8.461, 1.795], [1.692, 5.077, 1.795], [-1.692, 3.384, 2.992], [-1.692, 6.769, 2.992], [-1.692, 10.154, 2.992], [-5.077, 6.769, 2.992], [-5.077, 10.154, 2.992], [1.692, 6.769, 2.992], [-6.767, 6.778, 4.174], [0.001, 3.381, 4.192], [0.009, 6.768, 4.19], [-3.395, 3.386, 4.186], [-3.389, 6.774, 4.188], [-3.383, 10.133, 4.196], [0.025, 1.688, 5.398], [-0.022, 5.074, 5.387], [0.023, 8.466, 5.385], [-3.425, 5.09, 5.364], [-3.353, 8.434, 5.446], [-3.409, 11.856, 5.33], [-1.756, 5.083, 6.546], [-1.763, 11.859, 6.518], [1.712, 5.072, 6.56], [-1.668, 1.699, 6.572], [-1.608, 8.407, 6.649], [-5.078, 8.461, 6.656], [-1.801, 10.188, 7.68], [-1.637, 3.419, 7.731], [1.626, 6.767, 7.782], [-5.166, 6.722, 7.828], [-1.655, 6.66, 7.862], [-4.919, 10.213, 7.866], [0.017, 4.095, 8.832], [0.025, 5.873, 8.968], [3.264, 6.753, 9.014], [-0.913, 10.683, 9.435], [0.685, 2.089, 9.731], [-3.232, 5.115, 9.786], [-3.183, 10.121, 9.854], [-3.99, 12.15, 9.933], [-1.886, 3.496, 10.183], [-0.622, 8.896, 10.353], [1.588, 7.268, 10.454], [-1.842, 6.613, 10.401], [-5.139, 5.962, 10.315], [0.776, 4.741, 10.869], [-4.051, 8.132, 11.149], [-0.428, 2.523, 12.053], [-3.243, 4.87, 11.966], [-3.526, 11.737, 11.995], [-0.197, 6.683, 12.399], [0.288, 9.168, 12.852], [-5.884, 7.213, 12.894], [-1.159, 4.617, 13.462], [-2.78, 7.192, 13.144], [1.679, 5.869, 13.834], [-4.665, 9.731, 13.356], [-1.486, 11.657, 13.899], [-0.669, 1.938, 14.581], [-0.468, 7.279, 14.96], [-2.116, 9.235, 15.008], [3.535, 6.21, 15.65], [-2.859, 3.3, 15.417], [-4.369, 7.509, 15.229], [0.153, 4.714, 15.997], [1.415, 7.187, 16.821], [-4.718, 4.579, 16.864], [0.523, 1.981, 16.787], [-2.351, 5.961, 16.357], [-4.046, 10.438, 16.206], [-0.746, 8.808, 17.658], [-5.894, 6.614, 18.365], [-1.684, 3.649, 17.961], [-3.527, 8.233, 18.039], [1.845, 4.988, 18.55], [-1.725, 0.89, 19.334], [-3.372, 5.512, 19.292], [0.744, 2.565, 19.158], [-0.686, 6.267, 18.596], [-2.398, 10.537, 19.365]]}, "structure_relaxed_in_r2scan": {"lattice_angstrom": [[3.384, 6.769, 0.0], [-6.769, 6.769, 0.0], [-0.566, -3.19, 35.859]], "species": ["Ti", "Ti", "Ti", "Ti", "Ti", "Ti", "Ti", "Ti", "Ti", "Ti", "As", "As", "As", "Ti", "Ti", "Ti", "Ti", "As", "Ti", "As", "As", "B", "B", "B", "B", "B", "B", "B", "As", "As", "As", "As", "As", "As", "B", "B", "B", "B", "B", "B", "As", "As", "As", "As", "As", "As", "B", "B", "B", "B", "B", "B", "As", "As", "As", "As", "As", "As", "B", "B", "B", "B", "B", "B", "As", "As", "As", "As", "As", "As", "B", "B", "B", "B", "B", "B", "As", "As", "As", "As", "As", "As", "B", "B", "B", "B", "B", "B", "As", "As", "As", "As", "As", "As", "B", "B", "B", "B", "B", "B", "As", "As", "As", "As", "As", "As", "B", "B", "B", "B", "B", "B", "As", "As", "As", "As", "As", "As", "B", "B", "B", "B", "Ti", "B", "Ti", "B", "Ti", "As", "Ti", "Ti", "Ti", "Ti", "As", "As", "As", "As", "As", "Ti", "Ti", "Ti", "Ti", "Ti", "Ti", "Ti", "Ti", "Ti", "Ti", "Ti", "Ti", "Ti", "Ti", "Ti", "Ti", "Ti", "Ti", "Ti", "Ti", "Ti", "Ti", "Ti", "Ti", "Ti", "Ti", "Ti", "Ti", "Ti"], "cartesian_positions_angstrom": [[-2.482, 6.134, -15.55], [-3.864, 10.783, -15.241], [0.459, 2.316, -14.99], [-4.482, 4.544, -15.226], [0.085, 7.72, -15.015], [2.939, 6.666, -14.693], [0.319, 5.003, -14.274], [-2.06, 3.162, -13.981], [-1.959, 9.363, -13.702], [-4.5, 7.23, -13.806], [-1.796, 6.848, -13.213], [-4.702, 9.769, -13.055], [1.392, 6.895, -12.79], [-3.358, 5.024, -12.237], [-3.58, 11.925, -11.935], [0.048, 1.594, -11.971], [-0.078, 5.147, -11.545], [-1.771, 3.278, -11.36], [-0.241, 8.26, -11.523], [-1.854, 10.138, -11.289], [-4.9, 6.79, -11.292], [-1.74, 6.55, -11.101], [1.692, 3.642, -11.036], [-6.681, 6.734, -10.207], [-3.149, 6.766, -10.166], [-3.616, 10.206, -10.113], [-0.091, 10.219, -10.075], [0.243, 3.31, -10.148], [-3.376, 8.476, -8.976], [-0.002, 5.06, -8.997], [0.012, 1.636, -8.992], [-0.027, 8.444, -8.968], [-3.411, 11.87, -8.935], [-3.363, 5.122, -8.905], [1.681, 8.473, -7.804], [-5.06, 8.44, -7.781], [-1.697, 8.48, -7.767], [1.668, 5.09, -7.772], [-1.664, 5.047, -7.758], [-5.08, 5.086, -7.754], [-5.074, 10.152, -6.589], [-1.692, 6.768, -6.583], [1.674, 6.781, -6.586], [-1.679, 3.374, -6.572], [-1.692, 10.156, -6.567], [-5.08, 6.771, -6.564], [-6.78, 6.772, -5.385], [0.008, 3.382, -5.382], [-0.006, 6.777, -5.382], [-3.379, 3.379, -5.379], [-3.38, 6.766, -5.38], [-3.385, 10.153, -5.38], [0.0, 1.693, -4.185], [0.002, 5.078, -4.189], [-0.003, 8.462, -4.182], [-3.382, 5.074, -4.186], [-3.384, 8.461, -4.186], [-3.39, 11.847, -4.188], [-5.077, 5.077, -2.992], [-5.077, 8.461, -2.992], [1.692, 5.077, -2.992], [-1.692, 1.692, -2.992], [-1.692, 5.077, -2.992], [-1.692, 8.461, -2.992], [-5.077, 6.769, -1.795], [-5.077, 10.154, -1.795], [1.692, 6.769, -1.795], [-1.692, 3.384, -1.795], [-1.692, 6.769, -1.795], [-1.692, 10.154, -1.795], [-3.384, 3.384, -0.598], [-3.384, 6.769, -0.598], [-3.384, 10.154, -0.598], [-6.769, 6.769, -0.598], [0.0, 3.384, -0.598], [0.0, 6.769, -0.598], [-3.384, 5.077, 0.598], [-3.384, 8.461, 0.598], [-3.384, 11.846, 0.598], [0.0, 1.692, 0.598], [0.0, 5.077, 0.598], [0.0, 8.461, 0.598], [-1.692, 1.692, 1.795], [-1.692, 5.077, 1.795], [-1.692, 8.461, 1.795], [-5.077, 5.077, 1.795], [-5.077, 8.461, 1.795], [1.692, 5.077, 1.795], [-1.692, 3.384, 2.992], [-1.692, 6.769, 2.992], [-1.692, 10.154, 2.992], [-5.077, 6.769, 2.992], [-5.077, 10.154, 2.992], [1.692, 6.769, 2.992], [-6.77, 6.777, 4.168], [0.002, 3.384, 4.189], [0.012, 6.767, 4.19], [-3.393, 3.388, 4.185], [-3.388, 6.771, 4.181], [-3.386, 10.132, 4.202], [0.025, 1.685, 5.382], [-0.01, 5.074, 5.39], [0.022, 8.465, 5.383], [-3.417, 5.092, 5.365], [-3.358, 8.423, 5.433], [-3.405, 11.859, 5.343], [-1.745, 5.082, 6.544], [-1.752, 11.871, 6.531], [1.714, 5.074, 6.579], [-1.664, 1.699, 6.567], [-1.618, 8.409, 6.642], [-5.082, 8.461, 6.632], [-1.786, 10.193, 7.674], [-1.641, 3.413, 7.716], [1.629, 6.771, 7.774], [-5.154, 6.741, 7.835], [-1.648, 6.664, 7.857], [-4.93, 10.178, 7.835], [0.034, 4.074, 8.832], [0.036, 5.844, 8.986], [3.265, 6.78, 9.036], [-0.933, 10.664, 9.444], [0.751, 2.101, 9.748], [-3.243, 5.107, 9.733], [-3.172, 10.122, 9.888], [-3.984, 12.136, 9.923], [-1.903, 3.497, 10.18], [-0.621, 8.882, 10.391], [1.571, 7.275, 10.42], [-1.882, 6.592, 10.393], [-5.121, 5.946, 10.348], [0.774, 4.76, 10.882], [-4.033, 8.107, 11.199], [-0.408, 2.526, 12.034], [-3.222, 4.852, 12.025], [-3.538, 11.719, 12.001], [-0.26, 6.692, 12.378], [0.291, 9.146, 12.853], [-5.884, 7.21, 12.903], [-1.097, 4.604, 13.506], [-2.794, 7.144, 13.205], [1.657, 5.923, 13.781], [-4.772, 9.775, 13.386], [-1.563, 11.686, 13.933], [-0.734, 1.916, 14.555], [-0.488, 7.246, 14.93], [-2.144, 9.22, 15.056], [3.435, 6.252, 15.657], [-2.893, 3.318, 15.434], [-4.395, 7.448, 15.312], [0.219, 4.694, 16.008], [1.371, 7.247, 16.838], [-4.743, 4.56, 16.891], [0.526, 2.001, 16.778], [-2.306, 5.994, 16.438], [-4.024, 10.443, 16.253], [-0.775, 8.786, 17.67], [-5.869, 6.624, 18.352], [-1.699, 3.685, 17.89], [-3.563, 8.301, 18.086], [1.919, 5.036, 18.531], [-1.651, 0.923, 19.37], [-3.373, 5.55, 19.254], [0.712, 2.69, 19.147], [-0.64, 6.248, 18.661], [-2.391, 10.558, 19.378]]}}, {"contact_face": "(10-10)", "contact_strains_percent": [6.4, -5.2], "area_angstrom2": 68.7, "formula": "As61B53Ti50", "electron_barrier_eV": 1.01, "hole_barrier_eV": 0.75, "interface_energy_J_per_m2": -1.13, "rough_electron_barriers_at_the_semiconductors_upper_and_lower_faces_from_the_field_in_its_middle_eV": [0.75, 1.27], "k_mesh": [4, 4, 1], "largest_force_eV_per_angstrom": 0.113, "relaxation_settled": true, "thickest_mixed_layer_angstrom": 3.0, "contact_atoms": 50, "contact_atoms_over_3.6_angstrom_from_the_semiconductors": 19, "structure_from_the_learned_potential": {"lattice_angstrom": [[3.384, 6.769, 0.0], [-6.769, 6.769, 0.0], [1.948, -2.985, 35.567]], "species": ["Ti", "Ti", "Ti", "Ti", "Ti", "Ti", "Ti", "Ti", "Ti", "Ti", "As", "As", "Ti", "As", "As", "As", "Ti", "Ti", "As", "Ti", "Ti", "B", "B", "B", "B", "B", "As", "As", "As", "As", "As", "As", "B", "B", "B", "B", "B", "B", "As", "As", "As", "As", "As", "As", "B", "B", "B", "B", "B", "B", "As", "As", "As", "As", "As", "As", "B", "B", "B", "B", "B", "B", "As", "As", "As", "As", "As", "As", "B", "B", "B", "B", "B", "B", "As", "As", "As", "As", "As", "As", "B", "B", "B", "B", "B", "B", "As", "As", "As", "As", "As", "As", "B", "B", "B", "B", "B", "B", "As", "As", "As", "As", "As", "As", "B", "B", "B", "B", "B", "B", "As", "As", "As", "As", "As", "As", "B", "B", "B", "B", "B", "B", "As", "As", "As", "As", "Ti", "Ti", "Ti", "Ti", "Ti", "Ti", "As", "As", "Ti", "Ti", "Ti", "Ti", "As", "Ti", "Ti", "Ti", "Ti", "Ti", "Ti", "Ti", "Ti", "Ti", "Ti", "Ti", "Ti", "Ti", "Ti", "Ti", "Ti", "Ti", "Ti", "Ti", "Ti", "Ti", "Ti", "Ti", "Ti", "Ti"], "cartesian_positions_angstrom": [[-1.36, 8.817, -15.047], [-6.381, 7.832, -15.071], [-2.366, 11.852, -14.953], [-0.758, 5.944, -14.974], [-0.18, 3.473, -14.089], [-3.707, 7.076, -14.075], [-4.117, 9.637, -14.106], [1.883, 5.522, -13.713], [1.161, 8.259, -13.597], [-2.835, 4.525, -13.518], [-1.789, 10.28, -13.103], [-1.352, 7.215, -12.838], [-6.143, 7.703, -12.387], [-1.62, 3.206, -11.695], [-4.149, 6.127, -11.716], [1.458, 3.407, -11.882], [-3.164, 8.616, -11.534], [-0.249, 5.398, -11.459], [1.783, 6.81, -11.456], [-3.119, 11.704, -11.526], [-0.663, 10.233, -10.824], [-1.341, 7.416, -10.712], [-0.031, 3.32, -10.291], [-6.785, 6.761, -10.192], [-2.894, 6.864, -10.096], [-2.969, 10.19, -9.989], [-0.18, 8.522, -9.09], [-0.006, 1.671, -9.054], [0.018, 5.03, -8.982], [-3.267, 5.128, -8.98], [-3.327, 11.875, -8.898], [-3.397, 8.521, -8.884], [1.614, 8.426, -7.896], [-5.122, 8.482, -7.775], [1.685, 5.051, -7.785], [-1.644, 5.038, -7.752], [-1.687, 8.453, -7.715], [-4.982, 5.153, -7.748], [1.676, 6.772, -6.624], [-1.715, 3.343, -6.614], [-1.675, 6.748, -6.558], [-5.084, 10.157, -6.572], [-1.669, 10.178, -6.568], [-5.068, 6.806, -6.552], [-6.782, 6.781, -5.397], [-0.014, 3.369, -5.392], [0.006, 6.769, -5.38], [-3.377, 3.38, -5.375], [-3.372, 6.778, -5.369], [-3.382, 10.162, -5.384], [-0.004, 1.692, -4.188], [-0.002, 5.071, -4.195], [0.004, 8.46, -4.184], [-3.382, 5.078, -4.185], [-3.376, 8.47, -4.184], [-3.391, 11.855, -4.194], [-5.077, 5.077, -2.992], [-5.077, 8.461, -2.992], [1.692, 5.077, -2.992], [-1.692, 1.692, -2.992], [-1.692, 5.077, -2.992], [-1.692, 8.461, -2.992], [-5.077, 6.769, -1.795], [-5.077, 10.154, -1.795], [1.692, 6.769, -1.795], [-1.692, 3.384, -1.795], [-1.692, 6.769, -1.795], [-1.692, 10.154, -1.795], [-3.384, 3.384, -0.598], [-3.384, 6.769, -0.598], [-3.384, 10.154, -0.598], [-6.769, 6.769, -0.598], [0.0, 3.384, -0.598], [0.0, 6.769, -0.598], [-3.384, 5.077, 0.598], [-3.384, 8.461, 0.598], [-3.384, 11.846, 0.598], [0.0, 1.692, 0.598], [0.0, 5.077, 0.598], [0.0, 8.461, 0.598], [-1.692, 1.692, 1.795], [-1.692, 5.077, 1.795], [-1.692, 8.461, 1.795], [-5.077, 5.077, 1.795], [-5.077, 8.461, 1.795], [1.692, 5.077, 1.795], [-1.692, 3.384, 2.992], [-1.692, 6.769, 2.992], [-1.692, 10.154, 2.992], [-5.077, 6.769, 2.992], [-5.077, 10.154, 2.992], [1.692, 6.769, 2.992], [-6.762, 6.772, 4.185], [0.001, 3.385, 4.188], [-0.0, 6.764, 4.187], [-3.392, 3.382, 4.187], [-3.389, 6.768, 4.181], [-3.384, 10.153, 4.182], [0.008, 1.694, 5.384], [-0.0, 5.074, 5.391], [-0.014, 8.455, 5.38], [-3.393, 5.08, 5.378], [-3.381, 8.458, 5.373], [-3.376, 11.848, 5.372], [-1.702, 1.709, 6.553], [-1.71, 5.07, 6.566], [1.719, 5.082, 6.575], [-5.052, 8.475, 6.58], [-1.712, 8.44, 6.586], [-1.703, 11.827, 6.584], [-1.698, 3.382, 7.737], [1.685, 6.782, 7.743], [-5.086, 6.779, 7.756], [-4.986, 10.179, 7.783], [-1.744, 6.748, 7.796], [-1.699, 10.122, 7.789], [0.014, 3.482, 8.871], [-0.046, 0.157, 8.938], [0.003, 10.042, 8.975], [-0.046, 6.744, 8.996], [-3.402, 6.638, 9.02], [-3.297, 10.141, 9.033], [-3.529, 4.93, 10.194], [-0.114, 1.948, 10.185], [-0.095, 5.028, 10.219], [-0.156, 8.382, 10.279], [-5.172, 6.846, 10.403], [-4.768, 10.207, 10.576], [1.8, 6.734, 10.581], [-2.016, 10.017, 11.069], [-1.943, 6.638, 11.199], [-1.909, 3.477, 11.613], [-3.447, 12.087, 11.921], [-3.726, 8.32, 12.016], [-4.359, 5.788, 12.7], [0.609, 1.801, 12.687], [0.656, 4.82, 12.772], [0.306, 7.628, 12.921], [-0.512, 10.074, 13.415], [-3.324, 10.456, 13.843], [-1.919, 5.322, 13.916], [-2.315, 7.928, 14.063], [2.701, 6.525, 14.138], [-1.32, 2.706, 14.237], [0.307, 6.074, 15.481], [-0.232, 8.767, 15.737], [-4.354, 4.733, 15.571], [-4.982, 7.436, 15.297], [1.13, 3.405, 15.396], [-0.944, 1.193, 16.637], [-1.573, 3.97, 16.628], [-2.357, 6.772, 16.594], [-3.065, 9.398, 16.544], [-3.667, 12.119, 16.61], [0.034, 7.361, 18.211], [-0.68, 10.152, 18.123], [-4.707, 6.081, 17.999], [-5.411, 8.781, 17.956], [0.727, 4.623, 18.109], [-1.374, 2.58, 19.173], [-1.914, 5.393, 19.013], [-3.025, 8.059, 19.345], [-3.426, 10.823, 19.287], [3.09, 6.85, 19.504]]}, "structure_relaxed_in_r2scan": {"lattice_angstrom": [[3.384, 6.769, 0.0], [-6.769, 6.769, 0.0], [1.932, -3.064, 35.515]], "species": ["Ti", "Ti", "Ti", "Ti", "Ti", "Ti", "Ti", "Ti", "Ti", "Ti", "As", "As", "Ti", "As", "As", "As", "Ti", "Ti", "As", "Ti", "Ti", "B", "B", "B", "B", "B", "As", "As", "As", "As", "As", "As", "B", "B", "B", "B", "B", "B", "As", "As", "As", "As", "As", "As", "B", "B", "B", "B", "B", "B", "As", "As", "As", "As", "As", "As", "B", "B", "B", "B", "B", "B", "As", "As", "As", "As", "As", "As", "B", "B", "B", "B", "B", "B", "As", "As", "As", "As", "As", "As", "B", "B", "B", "B", "B", "B", "As", "As", "As", "As", "As", "As", "B", "B", "B", "B", "B", "B", "As", "As", "As", "As", "As", "As", "B", "B", "B", "B", "B", "B", "As", "As", "As", "As", "As", "As", "B", "B", "B", "B", "B", "B", "As", "As", "As", "As", "Ti", "Ti", "Ti", "Ti", "Ti", "Ti", "As", "As", "Ti", "Ti", "Ti", "Ti", "As", "Ti", "Ti", "Ti", "Ti", "Ti", "Ti", "Ti", "Ti", "Ti", "Ti", "Ti", "Ti", "Ti", "Ti", "Ti", "Ti", "Ti", "Ti", "Ti", "Ti", "Ti", "Ti", "Ti", "Ti", "Ti"], "cartesian_positions_angstrom": [[-1.383, 8.802, -15.096], [-6.253, 7.857, -15.116], [-2.33, 11.862, -14.887], [-0.688, 5.892, -14.975], [-0.188, 3.406, -14.085], [-3.756, 7.117, -14.119], [-4.074, 9.671, -14.087], [1.845, 5.52, -13.729], [1.096, 8.264, -13.561], [-2.796, 4.579, -13.505], [-1.705, 10.211, -13.088], [-1.427, 7.135, -12.876], [-6.149, 7.642, -12.436], [-1.607, 3.179, -11.692], [-4.176, 6.107, -11.724], [1.452, 3.328, -11.847], [-3.172, 8.624, -11.506], [-0.271, 5.39, -11.464], [1.794, 6.762, -11.465], [-3.099, 11.666, -11.535], [-0.623, 10.268, -10.824], [-1.349, 7.365, -10.742], [-0.023, 3.33, -10.252], [-6.769, 6.774, -10.194], [-2.9, 6.872, -10.086], [-2.977, 10.192, -9.965], [-0.178, 8.532, -9.094], [-0.011, 1.675, -9.034], [0.013, 5.034, -8.978], [-3.283, 5.16, -8.961], [-3.327, 11.894, -8.898], [-3.403, 8.528, -8.869], [1.616, 8.422, -7.89], [-5.125, 8.482, -7.768], [1.693, 5.044, -7.786], [-1.652, 5.047, -7.746], [-1.697, 8.453, -7.72], [-4.997, 5.156, -7.747], [1.674, 6.767, -6.622], [-1.714, 3.345, -6.609], [-1.679, 6.755, -6.555], [-5.086, 10.155, -6.569], [-1.669, 10.18, -6.572], [-5.072, 6.803, -6.547], [-6.786, 6.778, -5.392], [-0.016, 3.369, -5.392], [0.007, 6.77, -5.379], [-3.378, 3.381, -5.375], [-3.374, 6.778, -5.364], [-3.378, 10.161, -5.383], [-0.006, 1.691, -4.187], [-0.004, 5.072, -4.194], [0.003, 8.46, -4.184], [-3.383, 5.078, -4.184], [-3.376, 8.469, -4.182], [-3.391, 11.852, -4.192], [-5.077, 5.077, -2.992], [-5.077, 8.461, -2.992], [1.692, 5.077, -2.992], [-1.692, 1.692, -2.992], [-1.692, 5.077, -2.992], [-1.692, 8.461, -2.992], [-5.077, 6.769, -1.795], [-5.077, 10.154, -1.795], [1.692, 6.769, -1.795], [-1.692, 3.384, -1.795], [-1.692, 6.769, -1.795], [-1.692, 10.154, -1.795], [-3.384, 3.384, -0.598], [-3.384, 6.769, -0.598], [-3.384, 10.154, -0.598], [-6.769, 6.769, -0.598], [0.0, 3.384, -0.598], [0.0, 6.769, -0.598], [-3.384, 5.077, 0.598], [-3.384, 8.461, 0.598], [-3.384, 11.846, 0.598], [0.0, 1.692, 0.598], [0.0, 5.077, 0.598], [0.0, 8.461, 0.598], [-1.692, 1.692, 1.795], [-1.692, 5.077, 1.795], [-1.692, 8.461, 1.795], [-5.077, 5.077, 1.795], [-5.077, 8.461, 1.795], [1.692, 5.077, 1.795], [-1.692, 3.384, 2.992], [-1.692, 6.769, 2.992], [-1.692, 10.154, 2.992], [-5.077, 6.769, 2.992], [-5.077, 10.154, 2.992], [1.692, 6.769, 2.992], [-6.761, 6.772, 4.187], [0.002, 3.384, 4.19], [0.0, 6.763, 4.19], [-3.39, 3.38, 4.189], [-3.387, 6.765, 4.182], [-3.384, 10.152, 4.184], [0.01, 1.695, 5.389], [0.0, 5.071, 5.394], [-0.011, 8.451, 5.385], [-3.39, 5.076, 5.38], [-3.383, 8.455, 5.374], [-3.377, 11.847, 5.377], [-1.696, 1.704, 6.561], [-1.708, 5.071, 6.576], [1.713, 5.076, 6.575], [-5.051, 8.473, 6.586], [-1.711, 8.433, 6.582], [-1.693, 11.828, 6.584], [-1.683, 3.377, 7.759], [1.694, 6.78, 7.749], [-5.067, 6.774, 7.767], [-4.972, 10.174, 7.788], [-1.738, 6.743, 7.806], [-1.686, 10.116, 7.777], [0.035, 3.483, 8.878], [-0.026, 0.078, 8.922], [0.002, 10.04, 8.969], [-0.038, 6.755, 8.988], [-3.397, 6.667, 9.039], [-3.273, 10.159, 9.036], [-3.576, 4.91, 10.192], [-0.108, 1.988, 10.249], [-0.089, 5.044, 10.224], [-0.178, 8.381, 10.296], [-5.199, 6.859, 10.425], [-4.751, 10.216, 10.581], [1.838, 6.766, 10.56], [-2.067, 9.986, 11.12], [-2.019, 6.615, 11.246], [-1.929, 3.543, 11.689], [-3.476, 12.08, 11.928], [-3.766, 8.332, 12.064], [-4.4, 5.786, 12.73], [0.615, 1.886, 12.741], [0.609, 4.838, 12.768], [0.277, 7.655, 12.953], [-0.554, 10.075, 13.405], [-3.405, 10.478, 13.881], [-1.94, 5.38, 13.908], [-2.342, 7.99, 14.089], [2.727, 6.575, 14.124], [-1.355, 2.77, 14.25], [0.341, 6.084, 15.489], [-0.257, 8.779, 15.731], [-4.343, 4.733, 15.57], [-4.998, 7.435, 15.369], [1.081, 3.42, 15.466], [-0.922, 1.245, 16.559], [-1.623, 3.969, 16.65], [-2.357, 6.785, 16.609], [-3.029, 9.443, 16.574], [-3.663, 12.141, 16.584], [0.056, 7.393, 18.141], [-0.659, 10.131, 18.147], [-4.711, 6.048, 17.946], [-5.386, 8.797, 17.905], [0.754, 4.687, 18.005], [-1.352, 2.638, 19.125], [-1.892, 5.445, 18.953], [-3.02, 8.033, 19.316], [-3.435, 10.848, 19.292], [3.048, 6.844, 19.444]]}}], "notes_on_the_results": {"notes": ["in cells 1 and 2 the two interfaces together are rich in the semiconductor's anions, as the search could choose among a face's endings and add atoms; a real contact with fewer to draw on could have another barrier", "in all of its cells the two crystals have mixed, so the interface isn't abrupt: the barrier there is that of the mixed layer found, and not of the contact's own crystal and face, and the interface energy includes the heat of that reaction, as far as this thin cell and short search let it go", "the search could add or remove atoms at the chemical potentials given, as if from a reservoir, and the interface energy includes what that gained; had the two crystals been their only source, with pure elements left over, the same cells would give −1.01 J/m², or less if those elements reacted in turn", "in cell 1 the thin contact has sheared, changed its structure or lost its order, as most atoms in its middle have left its crystal's sites, and the interface energy includes what that gained"]}, "run_times": ["structure search with the learned potential PET-MAD, 3 runs (164 to 188 atoms): 772 to 1,039 s each on 16 vCPUs (AMD EPYC).", "r²SCAN relaxation in our DFT code, 2 runs (164 to 166 atoms): 213 to 269 s each on 16 vCPUs (AMD EPYC).", "r²SCAN single point in our DFT code (166 atoms): 1,576 s on 16 vCPUs (AMD EPYC).", "r²SCAN single point in our DFT code (164 atoms): 367 s on 16 vCPUs (AMD EPYC)."]}